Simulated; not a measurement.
{"formula": "FeNi3P2", "space_group": "Ibam", "property": "Bader charges", "method": {"name": "r²SCAN, with Bader's analysis of the density", "program": "our DFT code", "known_error": "In our tests on over 100 crystals, our DFT code's and VASP's mean charges of an element differed by 0.01 e in the median, and by about 0.3 e at most, in perchlorates, where our DFT code's match a calculation with all the electrons."}, "notes": ["Sites are numbered by element in the order of the structure's list, and are given only where an element's atoms differ by 0.05 e or more.", "A Bader charge is not an oxidation state: in a salt it's usually smaller, and in an alloy it also counts how the atoms share the space.", "Our own script averages the atoms' charges, and gives any maximum of the density on a bond between two like atoms of a non-metal or metalloid to those atoms.", "Electrons between the atoms, as in an electride, count as an atom's unless the density has a maximum there.", "The remaining notes are on the crystal's structure and ground state.", "r²SCAN puts the magnetic metals Cr, Fe and Co too low in energy beside many of their compounds, so one that has been made can seem unstable, most of all where that element is among its competing phases."], "values": {"mean_charges_e": {"Fe": 0.24, "Ni": 0.22, "P": -0.45}, "charges_of_unlike_sites_e": {"Ni1": 0.09, "Ni2": 0.28}, "mean_basin_volumes_Å3": {"Fe": 9.1, "Ni": 10.4, "P": 13.3}}, "structure": {"cell": {"a": 4.859, "b": 11.08, "c": 4.964}, "sites": [["Fe", "4a", 0, 0, 0.25], ["Ni", "4b", 0.5, 0, 0.25], ["Ni", "8j", 0.2467, 0.3165, 0], ["P", "8j", 0.2324, 0.124, 0]], "relaxed_in": "r²SCAN", "starting_structure": "a calculated one from the Alexandria database"}, "ground_state": {"method": "r²SCAN", "program": "our DFT code", "energy_above_hull_meV_per_atom": 67, "magnetic_order": "none"}, "run_times": {"this_property": ["Our DFT code, r²SCAN single point with Bader charges (12 atoms, 600 k-points): 58 s on 4 vCPUs (AMD EPYC)."]}}